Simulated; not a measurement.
{"formula": "CoRu4Ga5", "space_group": "P4/mmm", "property": "relaxed structure and formation energy", "method": {"name": "r²SCAN", "program": "dft", "known_error": "On magnetic metals in our tests, it missed measured formation enthalpies by 0.08 eV per atom and volumes by 2% on average. Its competing phases and elements may have used any of our builds. Put on one zero, their energies agreed within 0.13 meV per atom in nine of ten, but about one magnetic run in fifty ended in another state."}, "notes": ["A learned potential took the relaxation's first steps, and DFT finished it. No distortion of lower symmetry was looked for, except any that an order of spins or orbitals brings, so the crystal may be unstable against one.", "The hull is built from a list of measured and predicted phases of these elements, in the same method. Most of those were relaxed by a learned potential and then loosely by DFT, which in a few left the potential's cell as it was.", "In our tests the cohesive energies of 22 transition metals missed by 0.4 eV per atom on average, and a compound carries its elements' errors in proportion.", "The states at the Fermi level are averaged over about 0.1 eV.", "A label such as Ru1 counts that element's sites, in the structure's order.", "The formation energy is relative to ferromagnetic fcc Co (lower in r²SCAN than its usual form), hcp Ru and α-Ga.", "Our list of phases has no other structure of this formula, so none was compared.", "r²SCAN puts the magnetic metals Cr, Fe and Co too low in energy beside many of their compounds, so one that has been made can seem unstable, most of all where that element is among its competing phases. In our tests, the formation energies of CoSb, Co₂P, Zr₂Co, HfCo₂, FeGe, FeSi and Cr₃Si lay about 0.1 to 0.2 eV per atom above measured ones, but those of Pt's alloys with Cr or Fe (CrPt₃, FePt, FePt₃ and Fe₃Pt) lay about as far below.", "r²SCAN can give a metal moments that are too large, or that the real one lacks, and can choose the wrong order."], "caution": "Some of these results are doubtful; see the notes after them.", "structure": {"cell": {"a": 2.982, "c": 14.802}, "sites": [["Co", "1a", 0, 0, 0], ["Ru", "2g", 0, 0, 0.1934], ["Ru", "2g", 0, 0, 0.3982], ["Ga", "1d", 0.5, 0.5, 0.5], ["Ga", "2h", 0.5, 0.5, 0.094], ["Ga", "2h", 0.5, 0.5, 0.2962]], "relaxed_in": "r²SCAN", "before_relaxation": {"source": "a calculated one from the Alexandria database", "space_group": "P4/mmm", "cell": {"a": 3.01, "c": 14.971}, "sites": [["Co", "1a", 0, 0, 0], ["Ru", "2g", 0, 0, 0.1933], ["Ru", "2g", 0, 0, 0.3982], ["Ga", "1d", 0.5, 0.5, 0.5], ["Ga", "2h", 0.5, 0.5, 0.0937], ["Ga", "2h", 0.5, 0.5, 0.2956]]}}, "values": {"formation_energy_eV_per_atom": -0.294, "energy_above_hull_meV_per_atom": 35, "cohesive_energy_eV_per_atom": 4.7, "band_gap_eV": 0.0, "states_at_fermi_level_per_eV_per_atom": 0.78, "unenhanced_sommerfeld_coefficient_mJ_per_K2_per_mol_of_atoms": 1.85, "density_g_per_cm3": 10.24, "volume_Å3_per_atom": 13.16, "magnetic_order": "antiferromagnetic", "kind_of_order_is_decided_in_this_method": true, "net_moment_μB_per_formula_unit": 0.0, "dimensions_of_bonding": 3, "is_polar": false, "nearest_neighbours_Å": {"Co–Ga": 2.53, "Ru–Ga": 2.57}, "neighbours": {"Co": "8 Ga at 2.53 Å and 2 Ru at 2.86 Å", "Ru1": "8 Ga (4 at 2.57 and 4 at 2.60 Å), 1 Co at 2.86 Å and 5 Ru (4 at 2.98 and 1 at 3.03 Å)", "Ru2": "8 Ga at 2.59 Å and 6 Ru (4 at 2.98, 1 at 3.01 and 1 at 3.03 Å)", "Ga1": "8 Ru at 2.59 Å and 6 Ga (4 at 2.98 and 2 at 3.02 Å)", "Ga2": "4 Co at 2.53 Å, 4 Ru at 2.57 Å and 6 Ga (1 at 2.78, 4 at 2.98 and 1 at 2.99 Å)", "Ga3": "8 Ru (4 at 2.59 and 4 at 2.60 Å) and 6 Ga (4 at 2.98, 1 at 2.99 and 1 at 3.02 Å)"}, "shortest_distances_of_other_pairs_Å": {"Co–Co": 2.98}, "lowest_mixture_of_other_formulas": [{"formula": "RuGa2", "space_group": "Fddd", "share_of_atoms": 0.75, "formation_energy_eV_per_atom": -0.439, "structure_is_from": "the Materials Project"}, {"formula": "Ru", "share_of_atoms": 0.15}, {"formula": "Co", "share_of_atoms": 0.1}], "energy_above_that_mixture_meV_per_atom": 35}, "notes_on_the_results": {"notes": ["The relaxed crystal is itself among the listed phases, one from Alexandria.", "In its magnetic order, a distortion strains the crystal by up to 0.4%, which is averaged out in the structure that is given."]}, "run_times": {"relaxation_and_ground_state": ["The learned potential PET-OMat, first guess at the structure, which DFT may not use (10 atoms): 7 s on 4 vCPUs (AMD EPYC).", "r²SCAN single point, 7 runs (10 atoms): from 11 s (507 k-points, light settings) to 65 s (512 k-points, spin-polarised, light settings) on 4 vCPUs (AMD EPYC), summing to 3.6 min.", "r²SCAN single point, 10 runs (spin-polarised): from 16 s (20 atoms, 196 k-points, light settings) to 94 s (40 atoms, 128 k-points, light settings) on 16 vCPUs (AMD EPYC), summing to 6.1 min.", "r²SCAN relaxation, 2 runs (spin-polarised, 5 steps): 18 s (10 atoms, 324 k-points) and 23 s (20 atoms, 140 k-points) on 16 vCPUs (AMD EPYC).", "r²SCAN single point with band energies (20 atoms, 432 k-points, bands at 174 k-points, spin-polarised): 67 s on 16 vCPUs (AMD EPYC).", "Together these used 2.4 vCPU-hours."]}}